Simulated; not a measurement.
{"formula": "CsK2CoO2", "space_group": "I4/mmm", "property": "magnetic ground state among collinear orders", "method": {"name": "r²SCAN", "program": "dft", "known_error": "On insulators without a U in our tests, it told rightly whether a magnet has a net moment or is an antiferromagnet in 124 of 135, missed measured ordered moments by 0.4 μB on average, and gave an order to 9 of 22 that really have none. Its competing phases and elements may have used one too. Put on one zero, their energies agreed within 0.13 meV per atom in nine of ten, but about one magnetic run in fifty ended in another state."}, "notes": ["The moments are spins alone, and a site's is that within a sphere whose radius is about 0.4 of its atom's shortest bond."], "caution": "Some of these results are doubtful; see the notes after them.", "structure": {"cell": {"a": 5.261, "c": 9.741}, "sites": [["Cs", "2a", 0, 0, 0], ["K", "4d", 0, 0.5, 0.25], ["Co", "2b", 0, 0, 0.5], ["O", "4e", 0, 0, 0.3212]], "relaxed_in": "r²SCAN", "starting_structure": "a calculated one from the Materials Project"}, "values": {"magnetic_order": "antiferromagnetic", "kind_of_order_is_decided_in_this_method": true, "net_moment_μB_per_formula_unit": 0.0, "site_moments_μB": {"Co": [1.68, -1.68], "O": [0.16, -0.16]}, "list_of_orders": [{"order": "the ground state's order (spins opposed in all of the Co–Co pairs at 5.26 Å and half at 6.13 Å)", "energy_meV_per_magnetic_atom": -4.5}, {"order": "spins opposed in half of the Co–Co pairs at 5.26 Å and half at 6.13 Å", "energy_meV_per_magnetic_atom": -3.9}, {"order": "spins opposed in none of the Co–Co pairs at 5.26 Å and all at 6.13 Å", "energy_meV_per_magnetic_atom": -0.7}, {"order": "parallel spins", "energy_meV_per_magnetic_atom": 0}]}, "ground_state": {"method": "r²SCAN", "program": "dft", "energy_above_hull_meV_per_atom": 0}, "notes_on_the_results": {"notes": ["By their coarse meshes of k-points, the list's energies can be several meV off.", "Spins are opposed in all of the Co–Co pairs at 5.26 Å and in half at 6.13 Å. The spins form alternating (110) layers, 3.7 Å apart.", "This is the lowest state found from five collinear starts. The list's distances and energies, per Co, are from rougher runs with fewer k-points, on the structure relaxed from parallel spins. With the full k-points, and relaxed only where that promised a gain, this state lies 4.5 meV per Co below parallel spins. Relaxing this order promised next to no gain, so its structure is the one to which the parallel start relaxed. In rougher runs, whose k-points may differ, another magnetic order has nearly the lowest one's energy, and a gap in r²SCAN that is about 0.3 eV narrower. The list leaves out the state without moments, which lies at +1606.", "Without a U, the gap in r²SCAN of a compound with moments on an open d shell can be several times too narrow."]}}